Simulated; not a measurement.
{"formula": "ZnFeGe2O6", "space_group": "P2_1/c", "property": "magnetic ground state among collinear orders", "method": {"name": "r²SCAN+U (U = 2.5 eV on Fe)", "program": "dft", "known_error": "On oxides and halides with a U in our tests, it told rightly whether a magnet has a net moment or is an antiferromagnet in 158 of 184, missed measured ordered moments by 0.3 μB on average, and gave an order to 10 of 11 that really have none. Its competing phases and elements may have used any of our builds. Put on one zero, their energies agreed within 0.13 meV per atom in nine of ten, but about one magnetic run in fifty ended in another state."}, "notes": ["The moments are spins alone, and a site's is that within a sphere whose radius is about 0.4 of its atom's shortest bond.", "A label such as O2 counts that element's sites, in the structure's order.", "In our tests on oxides, the gap in r²SCAN with a U missed measured ones by 0.5 eV on average, and was about as often too wide as too narrow."], "caution": "Some of these results are doubtful; see the notes after them.", "values": {"magnetic_order": "antiferromagnetic", "kind_of_order_is_decided_in_this_method": true, "net_moment_μB_per_formula_unit": 0.0, "site_moments_μB": {"Fe": [3.45, -3.45], "O2": [0.04, -0.04], "O4": [0.04, -0.04], "O5": [0.03, -0.03]}, "list_of_orders": [{"order": "the ground state's order (spins opposed in none of the Fe–Fe pairs at 3.23 Å, all at 5.60 Å and all at 5.67 Å)", "energy_meV_per_magnetic_atom": -1.5}, {"order": "spins opposed in none of the Fe–Fe pairs at 3.23 Å, all at 5.60 Å and none at 5.67 Å", "energy_meV_per_magnetic_atom": -1.0}, {"order": "spins opposed in none of the Fe–Fe pairs at 3.23 Å, none at 5.60 Å and all at 5.67 Å", "energy_meV_per_magnetic_atom": -0.5}, {"order": "parallel spins", "energy_meV_per_magnetic_atom": 0}, {"order": "spins opposed in all of the Fe–Fe pairs at 3.23 Å, all at 5.60 Å and all at 5.67 Å", "energy_meV_per_magnetic_atom": 3.9}]}, "structure": {"cell": {"a": 9.703, "b": 9.204, "c": 5.431, "beta": 103.61}, "sites": [["Zn", "4e", 0.2437, 0.002, 0.4589], ["Fe", "4e", 0.2475, 0.6546, 0.4662], ["Ge", "4e", 0.058, 0.1647, 0.8155], ["Ge", "4e", 0.4522, 0.1587, 0.2555], ["O", "4e", 0.1108, 0.1827, 0.1534], ["O", "4e", 0.1278, 0.6663, 0.7587], ["O", "4e", 0.1416, 0.0147, 0.7282], ["O", "4e", 0.364, 0.6604, 0.1811], ["O", "4e", 0.3691, 0.5087, 0.7111], ["O", "4e", 0.3813, 0.2153, 0.514]], "relaxed_in": "r²SCAN+U (U = 2.5 eV on Fe)", "starting_structure": "a calculated one from the Materials Project"}, "ground_state": {"method": "r²SCAN+U", "program": "dft", "energy_above_hull_meV_per_atom": 29}, "notes_on_the_results": {"notes": ["By their coarse meshes of k-points, the list's energies can be several meV off.", "Spins are parallel out to 5.43 Å, and opposed in all of the Fe–Fe pairs at 5.60 Å and in all at 5.67 Å. The spins form alternating (100) layers, 4.8 Å apart.", "This is the lowest state found from 14 collinear starts. The list's distances and energies, per Fe, are from rougher runs with fewer k-points, on the structure relaxed from parallel spins. With the full k-points, and relaxed only where that promised a gain, this state lies 1.5 meV per Fe below parallel spins. Relaxing this order promised next to no gain, so its structure is the one to which the parallel start relaxed. The list leaves out further states, from +1.3 up.", "The electrons with a U may settle in several states, and this is the lowest that a search found in this cell."]}}